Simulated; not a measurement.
{"formula": "Na5WO6", "space_group": "C2/m", "property": "electric field gradients and quadrupole couplings", "method": {"name": "r²SCAN", "program": "dft", "known_error": "In our tests on 74 crystals, none a known magnet or with a U, 83 quadrupole couplings lay typically 10% from the measured ones, but small ones can be far off, and in four salts with nearly degenerate d orbitals Fe's Mössbauer splittings were mostly 1.6 to 3 times too large."}, "notes": ["The gradients are for atoms at rest. Vzz is the tensor's principal value of largest size. A coupling is the size of eQVzz/h, for the isotope's tabulated quadrupole moment Q (Stone, IAEA, INDC(NDS)-0833, 2021). A site's number counts its element's sites in the structure's order.", "Spin–orbit coupling is left out, which can move the gradients at and beside W. In our tests it moved some heavy elements' by next to nothing, and Bi's in Bi₂Se₃ by over half.", "We haven't compared a gradient at W with measurement, so the known error doesn't cover it.", "The gradients are those of the magnetic state, whose order, uneven filling of the orbitals or slight distortion can give a site a gradient or an asymmetry that the structure's symmetry forbids. Where it makes a site's atoms differ, the largest is given. An NQR line leaves out the hyperfine field of that order, which would split it.", "The remaining notes are on the crystal's structure and ground state.", "Without a U, r²SCAN can turn an insulating oxide or halide with moments into a metal.", "r²SCAN can give a metal moments that are too large, or that the real one lacks, and can choose the wrong order."], "caution": "Some of these results are doubtful; see the notes after them.", "values": {"sites": {"Na1": {"Vzz_1e21_V_per_m2": 2.27, "asymmetry": 0.79, "Vzz_axis": "at 89° to its shortest bond (to O)", "isotope": "23Na", "quadrupole_coupling_size_MHz": 5.71, "highest_NQR_line_MHz": 3.14}, "Na2": {"Vzz_1e21_V_per_m2": -0.91, "asymmetry": 0.42, "Vzz_axis": "at 19° to its shortest bond (to O)", "isotope": "23Na", "quadrupole_coupling_size_MHz": 2.29, "highest_NQR_line_MHz": 1.18}, "Na3": {"Vzz_1e21_V_per_m2": 1.01, "asymmetry": 0.29, "Vzz_axis": "at 66° to its shortest bond (to O)", "isotope": "23Na", "quadrupole_coupling_size_MHz": 2.54, "highest_NQR_line_MHz": 1.29}, "W": {"Vzz_1e21_V_per_m2": 3.08, "asymmetry": 0.38}, "O1": {"Vzz_1e21_V_per_m2": 7.24, "asymmetry": 0.38, "isotope": "17O", "quadrupole_coupling_size_MHz": 4.48, "highest_NQR_line_MHz": 1.31}, "O2": {"Vzz_1e21_V_per_m2": -3.36, "asymmetry": 0.97, "isotope": "17O", "quadrupole_coupling_size_MHz": 2.08, "highest_NQR_line_MHz": 0.552}}}, "structure": {"cell": {"a": 5.686, "b": 9.782, "c": 5.604, "beta": 111}, "sites": [["Na", "2a", 0, 0, 0], ["Na", "4g", 0, 0.3224, 0], ["Na", "4h", 0, 0.1689, 0.5], ["W", "2d", 0, 0.5, 0.5], ["O", "4i", 0.2929, 0, 0.7085], ["O", "8j", 0.211, 0.3605, 0.7164]], "relaxed_in": "r²SCAN", "starting_structure": "a calculated one from the Alexandria database"}, "ground_state": {"method": "r²SCAN", "program": "dft", "energy_above_hull_meV_per_atom": 66, "magnetic_order": "ferromagnetic", "kind_of_order_is_decided_in_this_method": false}, "notes_on_the_results": {"notes": ["At W, O1 and O2, a coarser mesh of k-points may change the gradient by up to a quarter, or by 0.04 × 10²¹ V/m² where it is small.", "Where the asymmetry is near 1, Vzz's sign and axis say little.", "The remaining notes are on the crystal's structure and ground state.", "The magnetic order is undecided, since the lowest states are too close to rank with confidence.", "The ground state's Fermi level lies about 0.2 eV below a gap of about 3.7 eV, with 1 hole between them for every 12 atoms."]}, "run_times": {"this_property": ["r²SCAN single point with electric field gradients, 2 runs (12 atoms, spin-polarised): 35 s (600 k-points) and 79 s (1,452 k-points) on 16 vCPUs."]}}